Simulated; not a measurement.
{"formula": "In2IrO6", "space_group": "P4_2/mnm", "property": "band gap", "method": {"name": "HSE06, without phonons or spin–orbit coupling", "program": "The DFT code (and the DFT code for the ground state's spin–orbit coupling)", "known_error": "In our one test on a magnet of a 4d or 5d metal HSE06's gap was about 2 eV wider than the measured one, and in 44 magnetic insulators of 3d metals it missed by 0.7 eV on average."}, "notes": ["Whether the gap is direct is judged in the zone of the magnetic cell, which is twice as large as the crystal's primitive cell and folds its bands.", "HSE06 with spin–orbit coupling isn't set up here for magnets.", "Spin–orbit coupling, which is left out, may change this gap.", "An atomic sphere holds only a third to three quarters of a 4d or 5d ion's spin.", "The remaining notes are on the crystal's structure and ground state.", "The ground state's two gaps alone don't show whether spin–orbit coupling has inverted the bands.", "The magnetic orders were compared without spin–orbit coupling, which is strong on Ir, and can change which is lowest.", "r²SCAN can choose the wrong magnetic order, or give one to a crystal that really has none."], "caution": "Some of these results are doubtful; see the notes after them.", "structure": {"cell": {"a": 4.741, "c": 9.828}, "sites": [["In", "4e", 0, 0, 0.3317], ["Ir", "2a", 0, 0, 0], ["O", "4f", 0.2787, 0.2787, 0], ["O", "8j", 0.3131, 0.3131, 0.3476]], "relaxed_in": "r²SCAN", "starting_structure": "a calculated one from the Alexandria database"}, "values": {"band_gap_eV": 1.19, "gap_type": "indirect", "least_direct_gap_eV": 1.33, "band_gap_with_spin_orbit_eV": null, "sizes_of_the_largest_moments_within_atomic_spheres_μB": {"Ir": 0.42}}, "ground_state": {"method": "r²SCAN", "program": "The DFT code, and the DFT code for spin–orbit coupling, in r²SCAN's locally collinear form", "energy_above_hull_meV_per_atom": 62, "band_gap_eV": 0.12, "band_gap_with_spin_orbit_eV": 0.22, "magnetic_order": "antiferromagnetic"}, "notes_on_the_results": {"notes": ["HSE06 can hold up moments and open a false gap in a compound of a 4d or 5d metal that is really a metal, as many ruthenates and molybdates are.", "The remaining notes are on the crystal's structure and ground state.", "The two runs' gaps are 0.22 eV with the coupling and 0.12 eV without it. The gap with the coupling is given as it stands, so its difference from the ground state's own gap includes the change of PAW data.", "With spin–orbit coupling, Ir's spin density can point many ways within each atom, and r²SCAN has no unique form for that. The run with it takes the locally collinear form, which follows the spin's direction at each point. The gap and Ir's spin can depend strongly on that choice, and on the code. The projected form, which is the DFT code's default and takes only the spin along one axis, tends to give narrower gaps, and the multicollinear form wider ones. None is known to be the most accurate."]}, "run_times": {"this_property": ["HSE06 single point with band energies, 3 runs (36 atoms, 3×3×3 k-mesh, spin-polarised): from 53 s (bands at 6 k-points) to 96 s (bands at 18 k-points) on 32 vCPUs (AMD EPYC), summing to 4.1 min."]}}